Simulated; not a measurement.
{"formula": "Y2NiGe6", "space_group": "Amm2", "property": "electric field gradients and quadrupole couplings", "method": {"name": "r²SCAN", "program": "our DFT code", "known_error": "In our tests on 74 crystals, 83 quadrupole couplings of various elements lay typically 10% from the measured ones, and within 25% four times in five, though small ones can be far off."}, "notes": ["The gradients are for atoms at rest. Vzz is the tensor's principal value of largest size. A coupling is the size of eQVzz/h, for the isotope's tabulated quadrupole moment Q (Stone, IAEA, INDC(NDS)-0833, 2021). A site's number counts its element's sites in the structure's order.", "The gradient at Ni is less sure than the known error says. In our repeats of gradients over 0.3 × 10²¹ V/m² that passed our other checks, our DFT code's and VASP's sizes differed by over a quarter at 17 of 48 sites of Ni and 12 of 44 of Ir, against 4% of all others."], "caution": "Some of these results are doubtful; see the notes after them.", "values": {"sites": {"Y1": {"Vzz_1e21_V_per_m2": 2.85, "asymmetry": 0.7}, "Y2": {"Vzz_1e21_V_per_m2": 1.51, "asymmetry": 0.98}, "Ni": {"Vzz_1e21_V_per_m2": -3.1, "asymmetry": 0.37, "isotope": "61Ni", "quadrupole_coupling_size_MHz": 12.1, "highest_NQR_line_MHz": 6.21}, "Ge1": {"Vzz_1e21_V_per_m2": 9.93, "asymmetry": 0.55, "Vzz_axis": "along b", "isotope": "73Ge", "quadrupole_coupling_size_MHz": 47.1, "highest_NQR_line_MHz": 7.65}, "Ge2": {"Vzz_1e21_V_per_m2": -9.01, "asymmetry": 0.73, "Vzz_axis": "along c (towards a neighbouring Ge)", "isotope": "73Ge", "quadrupole_coupling_size_MHz": 42.7, "highest_NQR_line_MHz": 6.8}, "Ge3": {"Vzz_1e21_V_per_m2": 12.5, "asymmetry": 0.2, "Vzz_axis": "along a", "isotope": "73Ge", "quadrupole_coupling_size_MHz": 59.1, "highest_NQR_line_MHz": 9.82}, "Ge4": {"Vzz_1e21_V_per_m2": -9.06, "asymmetry": 0.69, "Vzz_axis": "along c (towards a neighbouring Ge)", "isotope": "73Ge", "quadrupole_coupling_size_MHz": 42.9, "highest_NQR_line_MHz": 6.87}, "Ge5": {"Vzz_1e21_V_per_m2": 5.44, "asymmetry": 0.31, "Vzz_axis": "along b", "isotope": "73Ge", "quadrupole_coupling_size_MHz": 25.8, "highest_NQR_line_MHz": 4.26}, "Ge6": {"Vzz_1e21_V_per_m2": -9.01, "asymmetry": 0.18, "Vzz_axis": "along a", "isotope": "73Ge", "quadrupole_coupling_size_MHz": 42.7, "highest_NQR_line_MHz": 7.1}}}, "structure": {"cell": {"a": 4.046, "b": 3.974, "c": 21.409}, "sites": [["Y", "2a", 0, 0, 0], ["Y", "2a", 0, 0, 0.3341], ["Ni", "2b", 0.5, 0, 0.5576], ["Ge", "2a", 0, 0, 0.6133], ["Ge", "2a", 0, 0, 0.7285], ["Ge", "2b", 0.5, 0, 0.1139], ["Ge", "2b", 0.5, 0, 0.2298], ["Ge", "2b", 0.5, 0, 0.4506], ["Ge", "2b", 0.5, 0, 0.878]], "relaxed_in": "r²SCAN", "starting_structure": "a calculated one from the Materials Project"}, "ground_state": {"method": "r²SCAN", "program": "our DFT code", "energy_above_hull_meV_per_atom": 24, "magnetic_order": "none"}, "notes_on_the_results": {"notes": ["By Löwdin's projections, Ge1's p orbital along the axis of Vzz holds 0.85 electrons, and the two across it 0.97 each on average; Ge3's p orbital along the axis of Vzz holds 0.82 electrons, and the two across it 0.98 each on average; Ge4's p orbital along the axis of Vzz holds 0.96 electrons, and the two across it 0.83 each on average. These counts move charge from anions to cations, so they compare only between sites with like neighbours, and to about 0.03 electron. In our tests an imbalance of under 0.2 electron followed the gradient poorly.", "At Y1, Y2 and Ni, a coarser mesh of k-points may change the gradient by up to a quarter, or by 0.04 × 10²¹ V/m² where it is small.", "Where the asymmetry is near 1, Vzz's sign and axis say little."]}, "run_times": {"this_property": ["Our DFT code, r²SCAN single point with electric field gradients, 2 runs (9 atoms): 18 s (1,404 k-points) and 40 s (2,520 k-points) on 16 vCPUs (AMD EPYC).", "Our DFT code, r²SCAN single point (9 atoms, 560 k-points): 53 s on 4 vCPUs (AMD EPYC).", "Together these used 19 vCPU-minutes."]}}